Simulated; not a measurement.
{"formula": "V3O5F", "space_group": "P2/m", "property": "orbital make-up of the electronic states", "method": {"name": "r²SCAN+U (U = 1 eV on V), with Löwdin's projections of the states", "program": "our DFT code", "known_error": "In our tests on eleven compounds of Cr to Ni, VASP's U, which acts on other orbitals than our DFT code's, gave the d states 1 to 9 points more of the valence edge, in one made the lowest empty state another band's, and moved the d states' centre up by up to 0.4 eV and the anion's p down by up to 0.6 in the five where those were compared, while another choice of orbitals often changes a share by 10 to 60% of itself."}, "notes": ["Our DFT code projects the states on free atoms' orbitals, made orthogonal by Löwdin's method, and our own script averages over energy, so counts and shares are approximate.", "A shell's centre is the mean energy of the middle 80% of its filled states, over all its element's atoms, and its marks are the means around their 10% and 90% points. Its count includes its share of the bonds, so a formally empty shell has one too.", "What a shell has below the lowest energy that is counted, as in the 2s bands of N, O and F, is left out, so its count can be short.", "Energies are from the valence-band top, and states are counted down to −12 eV. A shell may have gaps between its marks, so its centre is a mean and needn't be a level. Weight in a distant band can pull a mark far out, and the centre too.", "The U lowers the filled states of the shell that it acts on and raises the empty ones, so these figures depend on its size.", "The shares of the highest filled and the lowest empty state are means over any states that are degenerate with them. Those within 0.3 eV can differ, since a flatter band nearby can outweigh that state.", "The rest of the states lies in shells that aren't named, such as most elements' outer s, or in no orbital, as between the atoms. Most metals' empty p shells aren't projected on, so their neighbours' counts and shares take in part of that weight.", "The remaining notes are on the crystal's structure and ground state.", "In our tests on oxides, the gap in r²SCAN with a U missed measured ones by 0.5 eV on average, and was about as often too wide as too narrow.", "r²SCAN+U can choose the wrong magnetic order, or give one to a crystal that really has none."], "caution": "The crystal's structure or ground state is in some doubt; see the notes after the results.", "values": {"filled_shells": {"V 3d": {"electrons_per_atom": 3.0, "centre_eV": -3.31, "lower_mark_eV": -6.5, "upper_mark_eV": -0.3}, "O 2p": {"electrons_per_atom": 4.9, "centre_eV": -4.28, "lower_mark_eV": -6.3, "upper_mark_eV": -2.4}, "F 2p": {"electrons_per_atom": 5.6, "centre_eV": -5.82, "lower_mark_eV": -7.1, "upper_mark_eV": -3.8}}, "shares_within_0.3_eV_of_the_valence_band_top_percent": {"V 3d": 84, "O 2p": 15, "F 2p": 1, "the rest": 1}, "shares_within_0.3_eV_of_the_conduction_band_bottom_percent": {"V 3d": 89, "O 2p": 9, "F 2p": 1, "the rest": 1}, "shares_of_the_highest_filled_state_percent": {"V 3d": 87, "O 2p": 12, "the rest": 1}, "shares_of_the_lowest_empty_state_percent": {"V 3d": 99, "O 2p": 1}, "other_spins_edge_below_the_valence_band_top_eV": 1.65, "other_spins_edge_above_the_conduction_band_bottom_eV": 1.28, "top_and_bottom_have_opposite_spins": false}, "structure": {"cell": {"a": 4.54, "b": 2.977, "c": 13.651, "beta": 92.82}, "sites": [["V", "1a", 0, 0, 0], ["V", "1h", 0.5, 0.5, 0.5], ["V", "2m", 0.0229, 0, 0.6576], ["V", "2n", 0.4668, 0.5, 0.8437], ["O", "2m", 0.2946, 0, 0.4308], ["O", "2m", 0.2982, 0, 0.7656], ["O", "2m", 0.3001, 0, 0.1059], ["O", "2n", 0.2006, 0.5, 0.6003], ["O", "2n", 0.2072, 0.5, 0.9339], ["F", "2n", 0.1932, 0.5, 0.2691]], "relaxed_in": "r²SCAN+U (U = 1 eV on V)", "starting_structure": "a calculated one from the Alexandria database"}, "ground_state": {"method": "r²SCAN+U", "program": "our DFT code", "energy_above_hull_meV_per_atom": 0, "magnetic_order": "ferromagnetic"}, "notes_on_the_results": {"notes": ["The remaining notes are on the crystal's structure and ground state.", "The electrons with a U may settle in several states, and this is the lowest that a search found in this cell."]}, "run_times": {"this_property": ["Our DFT code, r²SCAN+U single point with density of states (18 atoms, 210 k-points, 912-point k-mesh for the density of states, spin-polarised): 1.7 min on 16 vCPUs (AMD EPYC)."]}}